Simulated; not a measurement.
{"formula": "CdHfSiO5", "space_group": "C2/c", "property": "relaxed structure and formation energy", "method": {"name": "r²SCAN", "program": "dft", "known_error": "On oxides and halides in our tests, it missed measured formation enthalpies by 0.07 eV per atom and volumes by 1% on average. Its competing phases and elements may have used any of our builds. Put on one zero, their energies agreed within 0.13 meV per atom in nine of ten, but about one magnetic run in fifty ended in another state."}, "notes": ["The values with spin–orbit coupling rest on a further run, with no atom moved. All the others leave it out.", "The hull is built from a list of measured and predicted phases of these elements, in the same method. Most of those were relaxed by a learned potential and then loosely by DFT, which in a few left the potential's cell as it was.", "In our tests the cohesive energies of 22 transition metals missed by 0.4 eV per atom on average, and a compound carries its elements' errors in proportion.", "A label such as O1 counts that element's sites, in the structure's order.", "The formation energy is relative to hcp Cd, hcp Hf, diamond Si and O₂ molecules.", "Our list of phases has no other structure of this formula, so none was compared.", "The gap in r²SCAN is typically 20 to 30% too narrow, by our tests."], "values": {"formation_energy_eV_per_atom": -2.877, "energy_above_hull_meV_per_atom": 37, "cohesive_energy_eV_per_atom": 6.16, "band_gap_eV": 3.56, "gap_is_direct": false, "least_direct_gap_eV": 3.61, "density_g_per_cm3": 6.53, "volume_Å3_per_atom": 12.68, "magnetic_order": "none", "formation_energy_with_spin_orbit_eV_per_atom": -2.874, "band_gap_with_spin_orbit_eV": 3.56, "least_direct_gap_with_spin_orbit_eV": 3.6, "dimensions_of_bonding": 3, "is_polar": false, "nearest_neighbours_Å": {"Si–O": 1.63, "Hf–O": 2.03, "Cd–O": 2.13}, "neighbours": {"Cd": "7 O (5 at 2.13 to 2.52 and 2 at 2.84 Å) [2 more O at 3.40 Å]", "Hf": "6 O (2 at 2.03, 2 at 2.09 and 2 at 2.10 Å) [HfO₆ octahedron]", "Si": "4 O (2 at 1.63 and 2 at 1.64 Å) [SiO₄ tetrahedron, angles 102 to 113°]", "O1": "2 Hf at 2.03 Å and 1 Cd at 2.13 Å", "O2": "1 Si at 1.63 Å, 1 Hf at 2.10 Å (Si–O–Hf 130°) and 2 Cd at 2.52 and 2.84 Å", "O3": "1 Si at 1.64 Å, 1 Hf at 2.09 Å and 1 Cd at 2.33 Å"}, "shortest_distances_of_other_pairs_Å": {"Cd–Si": 2.98, "Hf–Si": 3.39, "Cd–Hf": 3.46, "Hf–Hf": 3.74}, "lowest_mixture_of_other_formulas": [{"formula": "Cd2SiO4", "space_group": "Fddd", "share_of_atoms": 0.438, "formation_energy_eV_per_atom": -2.073, "structure_is_from": "the Materials Project"}, {"formula": "HfSiO4", "space_group": "I4_1/amd", "share_of_atoms": 0.375, "formation_energy_eV_per_atom": -3.451, "structure_is_from": "the Materials Project"}, {"formula": "HfO2", "space_group": "P2_1/c", "share_of_atoms": 0.188, "formation_energy_eV_per_atom": -3.802, "structure_is_from": "the Materials Project"}], "energy_above_that_mixture_meV_per_atom": 37}, "structure": {"cell": {"a": 6.831, "b": 8.718, "c": 7.479, "beta": 114.37}, "sites": [["Cd", "4e", 0, 0.3341, 0.25], ["Hf", "4a", 0, 0, 0], ["Si", "4e", 0, 0.6761, 0.25], ["O", "4e", 0, 0.0901, 0.25], ["O", "8f", 0.1021, 0.2154, 0.6322], ["O", "8f", 0.1756, 0.4417, 0.9039]], "relaxed_in": "r²SCAN", "before_relaxation": {"source": "a calculated one from the Alexandria database", "space_group": "C2/c", "cell": {"a": 7.22, "b": 8.708, "c": 7.638, "beta": 116.03}, "sites": [["Cd", "4e", 0, 0.3279, 0.25], ["Hf", "4a", 0, 0, 0], ["Si", "4e", 0, 0.6685, 0.25], ["O", "4e", 0, 0.0836, 0.25], ["O", "8f", 0.0718, 0.2236, 0.6138], ["O", "8f", 0.1834, 0.4525, 0.8869]]}}, "notes_on_the_results": {"notes": ["DFT reaches this structure both by itself and after a learned potential has taken the relaxation's first steps. No distortion of lower symmetry was looked for, except any that an order of spins or orbitals brings, so the crystal may be unstable against one.", "Through its 7 O, Cd shares edges with 2 Cd, 4 Hf and 1 Si, and corners with 4 Si. Through its 6 O, Hf shares edges with 4 Cd, and corners with 2 Hf (Hf–O–Hf 134°) and 4 Si. Through its 4 O, Si shares an edge with 1 Cd, and corners with 4 Cd and 4 Hf.", "No moments survive from a start with parallel spins.", "The band gap is indirect, from the zone-boundary point k = (0.5, 0.5, −0.5) to Γ. The least direct gap lies at Γ. Here k is in the reciprocal axes of the conventional cell."]}, "run_times": {"relaxation_and_ground_state": ["The learned potential PET-MAD, first guess at the structure, which DFT may not use (16 atoms): 12 s on 4 vCPUs (AMD EPYC).", "r²SCAN single point, 3 runs (16 atoms): from 8 s (30 k-points) to 18 s (45 k-points, spin-polarised) on 4 vCPUs (Intel Xeon), summing to 44 s.", "r²SCAN single point (16 atoms, 180 k-points): 5 s on 16 vCPUs (AMD EPYC).", "r²SCAN relaxation (16 atoms, 48 k-points, 6 steps): 6 s on 16 vCPUs (AMD EPYC).", "r²SCAN relaxation (16 atoms, 30 k-points, 6 steps): 17 s on 4 vCPUs (Intel Xeon).", "r²SCAN single point with band energies (16 atoms, 48 k-points, bands at 107 k-points): 6 s on 16 vCPUs (AMD EPYC).", "r²SCAN single point with band energies, 2 runs (16 atoms, 48 k-points): 13 s (bands at 17 k-points) and 18 s (bands at 30 k-points) on 4 vCPUs (Intel Xeon).", "r²SCAN+SOC single point with band energies (16 atoms, 30 k-points, bands at 12 k-points): 24 s on 16 vCPUs (Intel Xeon).", "Together these used 18 vCPU-minutes."]}}